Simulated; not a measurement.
{"formula": "Ac2SnI2", "space_group": "R-3m", "property": "Mössbauer parameters", "of": {"nucleus": "119Sn"}, "method": {"name": "r²SCAN+rVV10", "program": "dft", "known_error": "In our tests its isomer shifts missed 27 measured ones by 0.12 mm/s on average, and its splittings were typically a quarter off, and too large for tin(II)."}, "notes": ["The parameters are for atoms at rest. Velocities are for the γ ray of 23.87 keV. The splitting has the sign of eQVzz, for the excited level's tabulated quadrupole moment Q of −132 mb (Stone, IAEA, INDC(NDS)-0833, 2021).", "The isomer shift is against CaSnO₃ or SnO₂, from the density at the nucleus by a straight line that is fitted to the measured shifts of 27 sites. How well it ranks similar crystals hasn't been tested.", "Spin–orbit coupling is left out, which can move the gradients at and beside Sn and I. In our tests it moved some heavy elements' by next to nothing, and Bi's in Bi₂Se₃ by over half.", "The remaining notes are on the crystal's structure and ground state.", "With spin–orbit coupling a gap in r²SCAN+rVV10 is usually too narrow, so it needn't be nearer the real one than the gap without."], "caution": "The crystal's structure or ground state is in some doubt; see the notes after the results.", "values": {"sites": {"Sn": {"isomer_shift_mm_per_s": 1.88, "quadrupole_splitting_mm_per_s": -0.04, "Vzz_1e21_V_per_m2": 0.45, "asymmetry": 0, "Vzz_axis": "along c"}}}, "structure": {"cell": {"a": 4.814, "c": 32.911}, "sites": [["Ac", "6c", 0, 0, 0.3891], ["Sn", "3a", 0, 0, 0], ["I", "6c", 0, 0, 0.2162]], "relaxed_in": "r²SCAN+rVV10", "starting_structure": "a calculated one from the Open Quantum Materials Database"}, "ground_state": {"method": "r²SCAN+rVV10", "program": "dft", "energy_above_hull_meV_per_atom": 0, "magnetic_order": "none"}, "notes_on_the_results": {"notes": ["By Löwdin's projections, Sn's valence shell holds 1.30 s and 3.25 p electrons, of which the p orbital along the axis of Vzz holds 1.11 electrons, and the two across it 1.07 each on average. These counts move charge from anions to cations, so they compare only between sites with like neighbours, and to about 0.03 electron. In our tests an imbalance of under 0.2 electron followed the gradient poorly. In a few test crystals an s electron was worth about +3.6 mm/s of shift, and a p electron −0.4.", "The remaining notes are on the crystal's structure and ground state.", "At its size, the gap in r²SCAN+rVV10 is typically 20 to 40% too narrow, by our tests, and can be under half the real one."]}, "run_times": {"this_property": ["r²SCAN+rVV10 single point with electric field gradients (5 atoms, 242 k-points): 45 s on 4 vCPUs (Intel Xeon).", "r²SCAN+rVV10 single point (5 atoms, 242 k-points): 57 s on 4 vCPUs (Intel Xeon).", "Together these used 6.8 vCPU-minutes."]}}